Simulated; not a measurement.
{"series": "Core levels after a step on several surfaces: MoF₆ dissociates at its bond to F", "what_changes": "the surface", "about": "These values are gathered from the members' own records, and the series may have further members that aren't given here. A pair of members is compared in the methods that have both. The methods disagree on it if two put it in opposite orders, each by more than any stated margin, and it's otherwise too close to tell if one is within that margin. Signs are counted likewise. A percentage is null where the mean size is within the margin. Agreement between methods doesn't show that they're right.", "quantities": [{"quantity": "Mo 3d5/2 binding energy from the Fermi level, in eV", "methods_and_checks": ["Plane-wave PAW DFT in VASP 6.6.1, as the difference of total energies with and without a core hole, corrected on a surface for the hole's periodic images. Each functional takes the same structure, which r²SCAN+rVV10 in our DFT code relaxed, mostly from a learned potential's proposal. Each element's binding energies are tied to one measured line, so the functionals' agreement on their size shows little, and it's their changes between members that test them. The runs have a frozen core, and on our test molecules r²SCAN's 2p shifts of Al, Si, P and S were on average 6 to 7% larger than all-electron PySCF's, by up to 0.6 eV, and some metals' were off by as large a share or more. A small shift whose initial- and final-state parts nearly cancel can be off by a larger one. A member with unlike atoms of an element gives the sort that its note names. Unless the quantity names an element, that atom can be of another element from one member to the next, as the one that binds comes first. Outside metals each face has its own zero, its vacuum level, so a change of binding energy between faces includes that of their potentials, and spectra wouldn't show it as it stands. Members can differ in their site and coverage, and their own records have the known errors."], "members": [{"member": "bare Al(111)", "note": "3d5/2 of Mo in F5Mo, bonded to 5 F, and to Al of the surface; its own record has a doubt; its sort is unchecked against measurements", "r²SCAN": 229.11, "RPBE": 228.89, "PBEsol": 228.82}, {"member": "bare Co(0001)", "note": "3d5/2 of Mo in F5Mo, bonded to 5 F, and to Co of the surface; its own record has a doubt; its sort is unchecked against measurements", "r²SCAN": 229.4, "RPBE": 229.38, "PBEsol": 229.41}, {"member": "bare Cu(111)", "note": "3d5/2 of Mo in F5Mo, bonded to 5 F, and to Cu of the surface; its own record has a doubt; its sort is unchecked against measurements", "r²SCAN": 229.31, "RPBE": 229.36, "PBEsol": 229.43}, {"member": "bare Ir(111)", "note": "3d5/2 of Mo in F5Mo, bonded to 5 F, and to Ir of the surface; its own record has a doubt; its sort is unchecked against measurements", "r²SCAN": 230.57, "RPBE": 230.37, "PBEsol": 230.36}, {"member": "bare Pt(111)", "note": "3d5/2 of Mo in F5Mo, bonded to 5 F, and to Pt of the surface; its own record has a doubt; its sort is unchecked against measurements", "r²SCAN": 231.28, "RPBE": 231.02, "PBEsol": 230.99}, {"member": "bare Rh(111)", "note": "3d5/2 of Mo in F5Mo, bonded to 5 F, and to Rh of the surface; its sort is unchecked against measurements", "r²SCAN": 230.41, "RPBE": 230.25, "PBEsol": 230.25}, {"member": "bare Ru(0001)", "note": "3d5/2 of Mo in F5Mo, bonded to 5 F, and to Ru of the surface; its sort is unchecked against measurements", "r²SCAN": 230.01, "RPBE": 229.87, "PBEsol": 229.87}, {"member": "bare TiN(100)", "note": "3d5/2 of Mo in F5Mo, bonded to 5 F, and to N of the surface; its own record has a doubt; its sort is unchecked against measurements", "r²SCAN": 229.3, "RPBE": 229.2, "PBEsol": 229.2}, {"member": "bare W(110)", "note": "3d5/2 of Mo in F5Mo, bonded to 5 F, and to 2 W of the surface; its own record has a doubt; its sort is unchecked against measurements", "r²SCAN": 228.85, "RPBE": 228.8, "PBEsol": 228.81}], "agreement": {"margin": 0.1, "all methods": {"on_each_member's_sign": {"agree": 9, "disagree": 0}, "on_each_pair's_order": {"agree": 32, "disagree": 0, "too_close_to_tell": 4}}, "RPBE against r²SCAN": {"on_each_member's_sign": {"agree": 9, "disagree": 0}, "on_each_pair's_order": {"agree": 32, "disagree": 0, "too_close_to_tell": 4}, "mean_difference": -0.122, "mean_absolute_difference_as_percent_of_the_mean_size": 0.1, "mean_absolute_difference_in_changes_between_members_as_percent_of_their_mean_size": 12.9}, "PBEsol against r²SCAN": {"on_each_member's_sign": {"agree": 9, "disagree": 0}, "on_each_pair's_order": {"agree": 32, "disagree": 0, "too_close_to_tell": 4}, "mean_difference": -0.122, "mean_absolute_difference_as_percent_of_the_mean_size": 0.1, "mean_absolute_difference_in_changes_between_members_as_percent_of_their_mean_size": 17.3}}}, {"quantity": "F 1s binding energy from the Fermi level, in eV", "methods_and_checks": ["Plane-wave PAW DFT in VASP 6.6.1, as the difference of total energies with and without a core hole, corrected on a surface for the hole's periodic images. Each functional takes the same structure, which r²SCAN+rVV10 in our DFT code relaxed, mostly from a learned potential's proposal. Each element's binding energies are tied to one measured line, so the functionals' agreement on their size shows little, and it's their changes between members that test them. The runs have a frozen core, and on our test molecules r²SCAN's 2p shifts of Al, Si, P and S were on average 6 to 7% larger than all-electron PySCF's, by up to 0.6 eV, and some metals' were off by as large a share or more. A small shift whose initial- and final-state parts nearly cancel can be off by a larger one. A member with unlike atoms of an element gives the sort that its note names. Unless the quantity names an element, that atom can be of another element from one member to the next, as the one that binds comes first. Outside metals each face has its own zero, its vacuum level, so a change of binding energy between faces includes that of their potentials, and spectra wouldn't show it as it stands. Members can differ in their site and coverage, and their own records have the known errors."], "members": [{"member": "bare Al(111)", "note": "1s of F, bonded to 2 Al of the surface; its sort is unchecked against measurements", "r²SCAN": 686.11, "RPBE": 685.92, "PBEsol": 686.04}, {"member": "bare Co(0001)", "note": "1s of F, bonded to 3 Co of the surface; its sort is unchecked against measurements", "r²SCAN": 683.73, "RPBE": 683.69, "PBEsol": 683.8}, {"member": "bare Cu(111)", "note": "1s of F, bonded to 3 Cu of the surface; its sort is unchecked against measurements", "r²SCAN": 682.96, "RPBE": 682.99, "PBEsol": 683.08}, {"member": "bare Ir(111)", "note": "1s of F, bonded to Ir of the surface; its own record has a doubt; its sort is unchecked against measurements", "r²SCAN": 681.69, "RPBE": 681.83, "PBEsol": 681.91}, {"member": "bare Pt(111)", "note": "1s of F, bonded to Pt of the surface; its own record has a doubt; its sort is unchecked against measurements", "r²SCAN": 681.3, "RPBE": 681.39, "PBEsol": 681.47}, {"member": "bare Rh(111)", "note": "1s of F, bonded to 3 Rh of the surface; its sort is unchecked against measurements", "r²SCAN": 682.66, "RPBE": 682.71, "PBEsol": 682.83}, {"member": "bare Ru(0001)", "note": "1s of F, bonded to 3 Ru of the surface; its sort is unchecked against measurements", "r²SCAN": 683.17, "RPBE": 683.21, "PBEsol": 683.33}, {"member": "bare TiN(100)", "note": "1s of F, bonded to Ti of the surface; its own record has a doubt; its sort is unchecked against measurements", "r²SCAN": 683.88, "RPBE": 683.85, "PBEsol": 683.88}, {"member": "bare W(110)", "note": "1s of F, bonded to 2 W of the surface; its own record has a doubt; its sort is unchecked against measurements", "r²SCAN": 684.33, "RPBE": 684.36, "PBEsol": 684.47}], "agreement": {"margin": 0.1, "all methods": {"on_each_member's_sign": {"agree": 9, "disagree": 0}, "on_each_pair's_order": {"agree": 35, "disagree": 0, "too_close_to_tell": 1}}, "RPBE against r²SCAN": {"on_each_member's_sign": {"agree": 9, "disagree": 0}, "on_each_pair's_order": {"agree": 36, "disagree": 0}, "mean_difference": 0.0133, "mean_absolute_difference_as_percent_of_the_mean_size": 0.0, "mean_absolute_difference_in_changes_between_members_as_percent_of_their_mean_size": 6.2}, "PBEsol against r²SCAN": {"on_each_member's_sign": {"agree": 9, "disagree": 0}, "on_each_pair's_order": {"agree": 35, "disagree": 0, "too_close_to_tell": 1}, "mean_difference": 0.109, "mean_absolute_difference_as_percent_of_the_mean_size": 0.0, "mean_absolute_difference_in_changes_between_members_as_percent_of_their_mean_size": 6.3}}}, {"quantity": "shift from the substrate's own line, of a surface atom that the species has changed, in eV", "methods_and_checks": ["Plane-wave PAW DFT in VASP 6.6.1, as the difference of total energies with and without a core hole, corrected on a surface for the hole's periodic images. Each functional takes the same structure, which r²SCAN+rVV10 in our DFT code relaxed, mostly from a learned potential's proposal. Each element's binding energies are tied to one measured line, so the functionals' agreement on their size shows little, and it's their changes between members that test them. The runs have a frozen core, and on our test molecules r²SCAN's 2p shifts of Al, Si, P and S were on average 6 to 7% larger than all-electron PySCF's, by up to 0.6 eV, and some metals' were off by as large a share or more. A small shift whose initial- and final-state parts nearly cancel can be off by a larger one. A member with unlike atoms of an element gives the sort that its note names. Unless the quantity names an element, that atom can be of another element from one member to the next, as the one that binds comes first. Outside metals each face has its own zero, its vacuum level, so a change of binding energy between faces includes that of their potentials, and spectra wouldn't show it as it stands. Members can differ in their site and coverage, and their own records have the known errors."], "members": [{"member": "bare Al(111)", "note": "2p3/2 of surface Al bonded to 3 Al, and to 2 F of the species; its sort is unchecked against measurements", "r²SCAN": 1.24, "RPBE": 1.22, "PBEsol": 1.2}, {"member": "bare Co(0001)", "note": "2p3/2 of surface Co bonded to 9 Co, and to F of the species; its own record has a doubt; its sort is unchecked against measurements", "r²SCAN": -0.06, "RPBE": -0.12, "PBEsol": -0.12}, {"member": "bare Cu(111)", "note": "2p3/2 of surface Cu bonded to 9 Cu, and to F of the species; its sort is unchecked against measurements", "r²SCAN": -0.45, "RPBE": -0.45, "PBEsol": -0.45}, {"member": "bare Ir(111)", "note": "4f7/2 of surface Ir bonded to 9 Ir, and to F of the species; its own record has a doubt; its sort is unchecked against measurements", "r²SCAN": -0.11, "RPBE": -0.12, "PBEsol": -0.11}, {"member": "bare Pt(111)", "note": "4f7/2 of surface Pt bonded to 9 Pt, and to F of the species; its own record has a doubt; its sort is unchecked against measurements", "r²SCAN": 0.45, "RPBE": 0.37, "PBEsol": 0.37}, {"member": "bare Rh(111)", "note": "3d5/2 of surface Rh bonded to 9 Rh, and to F of the species; its sort is unchecked against measurements", "r²SCAN": -0.35, "RPBE": -0.37, "PBEsol": -0.35}, {"member": "bare Ru(0001)", "note": "3d5/2 of surface Ru bonded to 9 Ru, and to F of the species; its sort is unchecked against measurements", "r²SCAN": -0.22, "RPBE": -0.22, "PBEsol": -0.19}, {"member": "bare W(110)", "note": "4f7/2 of surface W bonded to 10 W, and to F of the species; its own record has a doubt; its sort is unchecked against measurements", "r²SCAN": 0.03, "RPBE": 0.03, "PBEsol": 0.04}, {"member": "bare monoclinic HfO₂(-111)", "note": "4f7/2 of surface Hf bonded to 6 O, and to 2 F of the species; its own record has a doubt; its sort is unchecked against measurements", "r²SCAN": 0.28, "HSE06": 0.3, "PBEsol": 0.25}, {"member": "bare α-Al₂O₃(0001)", "note": "2p3/2 of surface Al bonded to 2 O, and to 2 F of the species; its own record has a doubt; its sort is unchecked against measurements", "r²SCAN": 0.16, "HSE06": 0.27, "PBEsol": 0.2}], "agreement": {"margin": 0.1, "all methods": {"on_each_member's_sign": {"agree": 8, "disagree": 0, "too_close_to_tell": 2}, "on_each_pair's_order": {"agree": 39, "disagree": 0, "too_close_to_tell": 6}}, "PBEsol against r²SCAN": {"on_each_member's_sign": {"agree": 8, "disagree": 0, "too_close_to_tell": 2}, "on_each_pair's_order": {"agree": 39, "disagree": 0, "too_close_to_tell": 6}, "mean_difference": -0.013, "mean_absolute_difference_as_percent_of_the_mean_size": 8.7, "mean_absolute_difference_in_changes_between_members_as_percent_of_their_mean_size": 8.5}, "RPBE against r²SCAN": {"on_each_member's_sign": {"agree": 6, "disagree": 0, "too_close_to_tell": 2}, "on_each_pair's_order": {"agree": 23, "disagree": 0, "too_close_to_tell": 5}, "mean_difference": -0.0238, "mean_absolute_difference_as_percent_of_the_mean_size": 6.5, "mean_absolute_difference_in_changes_between_members_as_percent_of_their_mean_size": 5.6}, "HSE06 against r²SCAN": {"on_each_member's_sign": {"agree": 2, "disagree": 0}, "on_each_pair's_order": {"agree": 0, "disagree": 0, "too_close_to_tell": 1}, "mean_difference": 0.065, "mean_absolute_difference_as_percent_of_the_mean_size": 29.5, "mean_absolute_difference_in_changes_between_members_as_percent_of_their_mean_size": 75.0}}}, {"quantity": "F 1s binding energy from the clean face's vacuum level, in eV", "methods_and_checks": ["Plane-wave PAW DFT in VASP 6.6.1, as the difference of total energies with and without a core hole, corrected on a surface for the hole's periodic images. Each functional takes the same structure, which r²SCAN+rVV10 in our DFT code relaxed, mostly from a learned potential's proposal. Each element's binding energies are tied to one measured line, so the functionals' agreement on their size shows little, and it's their changes between members that test them. The runs have a frozen core, and on our test molecules r²SCAN's 2p shifts of Al, Si, P and S were on average 6 to 7% larger than all-electron PySCF's, by up to 0.6 eV, and some metals' were off by as large a share or more. A small shift whose initial- and final-state parts nearly cancel can be off by a larger one. A member with unlike atoms of an element gives the sort that its note names. Unless the quantity names an element, that atom can be of another element from one member to the next, as the one that binds comes first. Outside metals each face has its own zero, its vacuum level, so a change of binding energy between faces includes that of their potentials, and spectra wouldn't show it as it stands. Members can differ in their site and coverage, and their own records have the known errors."], "members": [{"member": "bare monoclinic HfO₂(-111)", "note": "1s of F, bonded to 2 Hf of the surface; its own record has a doubt; its sort is unchecked against measurements", "r²SCAN": 690.28, "HSE06": 690.23, "PBEsol": 690.27}, {"member": "bare α-Al₂O₃(0001)", "note": "1s of F in F5Mo, bonded to Mo, and to Al of the surface; its own record has a doubt; its sort is unchecked against measurements. Its energy was slow to settle, probably as electrons drifted into a level that the hole pulls down, so every functional's value may include some or all of that transfer.", "r²SCAN": 690.89, "HSE06": 690.94, "PBEsol": 690.86}], "agreement": {"margin": 0.1, "all methods": {"on_each_member's_sign": {"agree": 2, "disagree": 0}, "on_each_pair's_order": {"agree": 1, "disagree": 0}}, "HSE06 against r²SCAN": {"on_each_member's_sign": {"agree": 2, "disagree": 0}, "on_each_pair's_order": {"agree": 1, "disagree": 0}, "mean_difference": 0.0, "mean_absolute_difference_as_percent_of_the_mean_size": 0.0, "mean_absolute_difference_in_changes_between_members_as_percent_of_their_mean_size": 16.4}, "PBEsol against r²SCAN": {"on_each_member's_sign": {"agree": 2, "disagree": 0}, "on_each_pair's_order": {"agree": 1, "disagree": 0}, "mean_difference": -0.02, "mean_absolute_difference_as_percent_of_the_mean_size": 0.0, "mean_absolute_difference_in_changes_between_members_as_percent_of_their_mean_size": 3.3}}}]}